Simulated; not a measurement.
{"formula": "Fr2NaGdBr6", "space_group": "Fm-3m", "property": "refractive index and optical absorption", "method": {"name": "r²SCAN+rVV10 by independent particles, moved to HSE06's gap, without excitons, local fields, phonons or spin–orbit coupling", "program": "dft", "known_error": "We have no test on magnets, and in our tests on 54 other crystals with direct gaps over 1.2 eV, it missed the refractive index measured below the gap by 3% on average."}, "notes": ["In a magnet one shift for all transitions is crude, and those within an ion's own shell, which colour many such crystals, are missing. r²SCAN+rVV10 misplaces the f levels of Gd, so the transitions from or to them are unreliable.", "Spin–orbit coupling, which is left out, narrows the band gap by an estimated 0.24 eV, and may move the onsets by as much.", "The onsets rest on HSE06's gap, which is too narrow in such halides, and leave out excitons, which lower a real edge and so take back part of that error. In our tests on five, that gap lay from 1.5 eV under the measured edge of absorption to 0.3 above it.", "The remaining notes are on the crystal's structure and ground state.", "Nearly all the compounds of Fr from which the hull is built are copies of like elements' compounds, so a missing competing phase is likelier than usual.", "The gap of a halide in r²SCAN+rVV10 is typically 25 to 35% too narrow, by our tests.", "With spin–orbit coupling a gap in r²SCAN+rVV10 is usually too narrow, so it needn't be nearer the real one than the gap without.", "r²SCAN+rVV10 can choose the wrong magnetic order, or give one to a crystal that really has none."], "caution": "The crystal's structure or ground state is in some doubt; see the notes after the results.", "structure": {"cell": {"a": 11.306}, "sites": [["Fr", "8c", 0.25, 0.25, 0.25], ["Na", "4a", 0, 0, 0], ["Gd", "4b", 0.5, 0.5, 0.5], ["Br", "24e", 0.2525, 0, 0]], "relaxed_in": "r²SCAN+rVV10", "starting_structure": "a guess, made by putting other elements into another crystal's structure, with its cell estimated from like compounds, by learned potentials and a fit to DFT's volumes"}, "values": {"refractive_index_at_long_wavelengths": 1.73, "electronic_permittivity": 2.99, "refractive_index_at_589_nm": 1.76, "abbe_number": 42, "onset_of_direct_absorption_at_1_per_μm_eV": 5.35, "onset_above_band_gap_eV": 0.07, "onset_of_direct_absorption_at_10_per_μm_eV": 6.5, "direct_absorption_at_589_nm_per_μm": 0, "efficiency_of_an_ideal_solar_cell_0.5_μm_thick_by_direct_absorption_percent": 0.0}, "ground_state": {"method": "r²SCAN+rVV10", "program": "dft", "energy_above_hull_meV_per_atom": 0, "magnetic_order": "ferromagnetic", "kind_of_order_is_decided_in_this_method": false}, "notes_on_the_results": {"notes": ["Every transition is moved up by 1.69 eV, which makes the least direct gap 5.28 eV, as in HSE06. That is also its band gap.", "The transition across r²SCAN+rVV10's least direct gap, at Γ, is forbidden or nearly so: its Kane energy 2|p|²/m is under 0.01 eV. The first transition at that point whose mean Kane energy is 1 eV or more lies 1.07 eV higher.", "Up to 12 eV, the mean ε₂, smoothed by 0.1 eV, has peaks of 0.31 at 5.6 eV, 3.0 at 7.6 eV and 4.5 at 10.2 eV.", "The remaining notes are on the crystal's structure and ground state.", "The magnetic order is undecided, since the lowest states are too close to rank with confidence. The spins lie 8.0 Å or more apart and hardly couple, so they would be paramagnetic at all but the lowest temperatures."]}, "run_times": {"this_property": ["HSE06 single point with band energies (10 atoms, 16 k-points, bands at 2 k-points, spin-polarised): 14 s on 16 vCPUs (AMD EPYC).", "r²SCAN+rVV10 single point with independent-particle optics, 2 runs (10 atoms, 128 k-points, spin-polarised): 2.4 min (1 k-point for the optics, 41 empty bands) and 15 min (74 empty bands, k·p interpolation between the k-points) on 4 vCPUs (Intel Xeon).", "Together these used 72 vCPU-minutes."]}}